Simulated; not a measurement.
{"property": "binding of a point defect to a dislocation", "host": "GaP", "host_structure": "zinc-blende", "dislocation": "30° Shockley partial", "burgers_vector": "1/6⟨112⟩, 2.23 Å long", "line": "⟨110⟩", "glide_plane": "{111}", "core": "P core", "form": "glide set, with its core atoms paired along the line", "defect": "interstitial H", "series": ["Interstitials at the 30° Shockley partial (P core) in GaP, by defect", "Interstitial H at the dislocations of GaP, by dislocation"], "definition": "The defect's energy in the perfect crystal less that at its best place found at the core, each over the same cell without it, so that a positive value means attraction. The defect is defined by the atoms added and removed, and may take any shape. The main value has the Fermi level at the middle of each method's own gap, and on each side the charge that HSE06 makes stable there, among those found. The cores' own bands keep their filling.", "cell": "A periodic cell of 576 atoms, 15.4 Å long along the line, has two straight dislocations of opposite sign, joined by a ribbon of intrinsic stacking fault. Each lies 19 Å from the nearest other, and the cell was strained to cancel its mean stress, except along the line. The two cores are chemically unlike, and can carry opposite charges, which shifts each one's electrostatic potential. One dislocation takes the defect.", "method": "Plane-wave PAW DFT in our DFT code, at 0 K, with no vibrations or spin–orbit coupling. Every run has a cutoff of 330 eV (the middle of its fade, and below the program's default for many elements) and Gaussian smearing of 0.01 eV. r²SCAN relaxed the structures, at its own lattice. The values in HSE06 and a dielectric-dependent r²SCAN hybrid (10.7% exact exchange, which is 1/ε∞ in r²SCAN) are single points on those. Each supercell's energy follows our DFT code's search for lower electronic states, magnetic ones included. The reference is a perfect supercell of 576 atoms with the same length along the line. Forces are under 0.02 eV/Å, at the k-point (¼, ¼, ¼). Charged cells have Kumagai and Oba's correction, with r²SCAN's static permittivity (a mean of 11.4), and the two cells are aligned by the potential at the atoms farthest from the cores. A charge counts only where our own test finds its carriers bound to the defect, and not spread through the cell or along a core. A carrier that only a hybrid's own relaxation would trap is missed.", "search": "At the core the learned potential PET-MAD made 96 relaxations, from unlike hollows and other places and from random leaps. At each charge of the main search another learned potential relaxed 76 starts. DFT relaxed 23 structures: the lowest of those, and at other charges its own lowest and some with a bond opened. The perfect crystal was searched likewise, with 10 in DFT.", "known_errors": "This kind of calculation missed its small check against measurements. In Si, r²SCAN binds neutral O 44% and neutral B 90% more strongly than measured, and neutral Au 53% more weakly, though measurements average over sites. A weaker check of sites, mostly against images of nitride alloys, passed with 9 of 10: in eight cases in GaN, AlN and diamond (four from one experiment) r²SCAN puts the solute on the observed side of the core, as its size alone would, and in GaN it picks the dislocation that gathers more Al, but not the one that gathers more Mg. Binding energies in other hosts, and the charge levels, are unchecked. In 15 repeats, a cell with 1.8 times the atoms changed r²SCAN's binding by 0.025 eV (3%) on average, and by up to 0.08 eV (20%) for a charged dopant in GaAs. In 5, a longer line changed it by 0.016 eV (1%) on average. In 29 random cases, two searches from different seeds, one twice as wide and neither with exchanges of atoms, gave main values within 0.05 eV in 25. For a vacancy and an interstitial in SiC they differed by 0.6 and 0.7 eV (19 and 66%). In 6 cases the energy at some charge differed by over 0.1 eV, so the other charges and the levels are less sure. On 67 bindings in 14 semiconductors, r²SCAN in VASP differed by 0.024 eV (2%) on average, and at most by 0.18 eV (43%), for Cu in InP. That leaves out five in which VASP ended in another spin state, and those in which it gave no value. In 58 tests of r²SCAN, PBEsol and RPBE on small cells, these settings gave forces within 0.5% of those at 600 eV with the default cores.", "doubts": ["A charged defect's binding here includes the electrostatic potential of a charged line, which depends on the distance to the other core, and in a real crystal on its screening."], "charge": {"at_the_core": -1, "in_the_perfect_crystal": 1}, "binding_energy_eV": {"r²SCAN": 1.96, "HSE06": 1.74, "dielectric-dependent r²SCAN hybrid": 1.93}, "agreement": "All find attraction. They span 0.22 eV, or 12% of their mean size.", "by_charge": {"+3": {"r²SCAN at the core": "changes the other dislocation's bonds, probably by passing carriers to it", "r²SCAN in the perfect crystal": "not calculated"}, "+1": {"r²SCAN at the core": "1 P at 1.43 Å, 0.0 μB", "r²SCAN in the perfect crystal": "1 P at 1.42 Å, 0.0 μB", "binding_eV": {"r²SCAN": 0.31, "HSE06": 0.32}}, "0": {"r²SCAN at the core": "1 P + 1 Ga at 1.55–1.83 Å, 1.0 μB, and metastable, as freeing carriers to a band gains 0.84 eV", "r²SCAN in the perfect crystal": "1 P at 1.50 Å, 1.0 μB"}, "−1": {"r²SCAN at the core": "1 P at 1.42 Å, 0.0 μB", "r²SCAN in the perfect crystal": "1 Ga at 1.72 Å, 0.0 μB", "binding_eV": {"r²SCAN": 2.17, "HSE06": 2.12}}, "−2": {"r²SCAN at the core": "1 P at 1.43 Å, 1.0 μB, but not stable while the clean core is neutral, so the core itself may hold these carriers", "r²SCAN in the perfect crystal": "not calculated"}, "−3": {"r²SCAN at the core": "1 P at 1.42 Å, 0.0 μB, but not stable while the clean core is neutral, so the core itself may hold these carriers", "r²SCAN in the perfect crystal": "not calculated"}}, "charge_levels": {"about": "Transitions between the charges that count, in eV above the perfect crystal's valence edge, so with no shallow, hydrogen-like ones. HSE06 has only the charges that r²SCAN makes stable in or near its gap, at the core or in the crystal. The core's are given only within the window in which the clean core stays neutral, as judged by the clean array's bands and by opening a bond to trap two carriers.", "r²SCAN": {"crystal's_gap": 1.85, "in_the_perfect_crystal": {"+1/−1": 1.03}, "window": [0.29, 1.0], "at_the_core": "none found", "binding_eV_with_the_Fermi_level_at_the_window's_ends": [0.7, 2.12]}, "HSE06": {"crystal's_gap": 2.23, "in_the_perfect_crystal": {"+1/−1": 1.3}, "window": [0.36, 1.34], "at_the_core": {"+1/−1": 0.4}, "binding_eV_with_the_Fermi_level_at_the_window's_ends": [0.32, 2.12]}}, "by_place": {"about": "r²SCAN's binding at each unlike place that it relaxed, with the charge +1 there and in the perfect crystal. It leaves out 2 where the defect didn't hold that charge or the other dislocation changed, which may be lower.", "columns": ["x from the core's middle (Å)", "y", "the clean site's volume (% over the crystal's)", "nearest atoms", "binding (eV)"], "rows": [[1.2, 2.4, 4.7, "1 P at 1.43 Å", 0.31], [1.2, 2.5, 3.0, "1 P at 1.43 Å", 0.31], [-1.9, 3.3, 3.0, "1 P at 1.43 Å", 0.17]]}, "structures_in_r²SCAN": {"about": "Of the main states. Atoms are given in Å from the guest, with z along the line, and at the core y normal to {111}. The crystal's nearest neighbours are 2.36 Å apart. An interstitial's clean site is the six nearest atoms of the clean cell. A Löwdin charge depends on its basis, and suits only a comparison of the two places.", "clean_core": {"period_ang": 7.71, "in_7.71_ang_of_line": {"rings_of_3_4_5_or_7_atoms": {"5": 3}, "atoms_without_their_four_usual_neighbours": {"P bonded to 3 Ga and 1 P": 2}}, "shortest_and_longest_bonds_ang": {"Ga–P": [2.31, 2.46], "P–P": [2.26, 2.26]}, "least_and_greatest_bond_angle_deg": [90, 126]}, "at_the_core": {"ang_from_the_core's_middle": 0.9, "side": "the extra half-plane's (compressed)", "clean_site's_Voronoi_volume_percent_over_the_crystal's": 2.0, "electron's_potential_energy_at_the_clean_site_over_the_far_atoms'_eV": -0.4, "nearest_atoms": "1 P at 1.42 Å", "host_atoms_that_moved_over_0.3_bonds": 1, "Lowdin_charge_e": 0.04, "moment_added_to_the_cell_muB": 0.0, "charge_correction_eV": 0.07, "atoms": ["H 0.00 0.00 0.00", "P 0.26 -0.03 1.39", "Ga -1.68 0.92 -1.84", "Ga 2.38 0.94 1.28", "P -2.86 0.16 0.09", "Ga -1.76 0.97 2.06", "Ga 0.27 -2.36 1.64", "P 0.17 0.00 -2.89", "Ga 0.26 -2.22 -2.27", "P 1.35 -3.05 -0.35", "P 3.43 0.14 -0.65", "Ga 2.26 0.90 -2.60", "Ga -3.00 -2.22 -0.06", "P -1.42 3.27 -1.43", "P 2.07 3.26 0.88", "P -1.95 -3.06 1.84", "P -1.93 -3.04 -2.02", "Ga 3.54 -2.22 -0.49"]}, "in_the_perfect_crystal": {"nearest_atoms": "1 P at 1.42 Å", "host_atoms_that_moved_over_0.3_bonds": 0, "Lowdin_charge_e": -0.02, "moment_added_to_the_cell_muB": 0.0, "charge_correction_eV": 0.07, "atoms": ["H 0.00 0.00 0.00", "P 0.01 1.42 0.00", "Ga 0.02 -1.88 0.00", "Ga -1.14 1.93 -2.01", "Ga -1.14 1.93 2.01", "Ga 2.33 1.92 0.00", "P -2.27 -2.14 0.00", "P 1.16 -2.14 -1.98", "P 1.16 -2.14 1.98", "P -3.33 1.06 -1.93", "P -3.33 1.06 1.93", "P 0.02 1.06 -3.86", "P 0.02 1.06 3.86", "P 3.36 1.06 -1.93", "P 3.36 1.06 1.93", "Ga -3.33 -1.30 -1.96", "Ga -3.33 -1.30 1.96", "Ga -0.01 -1.30 -3.87", "Ga -0.01 -1.30 3.87", "Ga 3.38 -1.30 -1.91", "Ga 3.38 -1.30 1.92"]}}, "run_times": ["r²SCAN relaxation of the host alone in the dipole's cell, with a search for lower electronic states, in our DFT code (576 atoms): 46 s on one H200.", "a search of a defect's sites and shapes, with the learned potential PET-MAD, 2 runs (576 atoms): 380 to 1,140 s each on 16 vCPUs (AMD EPYC).", "r²SCAN relaxation of the defect in the dipole's cell, with a search for lower electronic states, in our DFT code, 23 runs (577 atoms): 44 to 288 s each on one H100.", "relaxations with a learned potential, and not DFT, 11 runs (577 atoms): 12 to 26 s each on one shared H100.", "r²SCAN relaxation of the host after the guest has left, in the dipole's cell, with a search for lower electronic states, in our DFT code, 3 runs (576 atoms): 53 to 69 s each on one H100.", "HSE06 single point of the defect in the dipole's cell, with a search for lower electronic states, in our DFT code, 3 runs (577 atoms): 88 to 91 s each on one H100.", "HSE06 single point of the host alone in the dipole's cell, with a search for lower electronic states, in our DFT code (576 atoms): 86 s on one H100.", "r²SCAN relaxation of carriers that the clean core traps, in the dipole's cell, with a search for lower electronic states, in our DFT code, 2 runs (576 atoms): 45 to 58 s each on one H200.", "HSE06 single point of carriers that the clean core traps, in the dipole's cell, with a search for lower electronic states, in our DFT code (576 atoms): 82 s on one H200.", "dielectric-dependent r²SCAN hybrid single point of the defect in the dipole's cell, with a search for lower electronic states, in our DFT code (577 atoms): 121 s on one H100.", "dielectric-dependent r²SCAN hybrid single point of the host alone in the dipole's cell, with a search for lower electronic states, in our DFT code (576 atoms): 116 s on one H200.", "r²SCAN relaxation of the host alone in the perfect supercell, with a search for lower electronic states, in our DFT code (576 atoms): 35 s on one H200.", "r²SCAN relaxation of the defect in the perfect supercell, with a search for lower electronic states, in our DFT code, 10 runs (577 atoms): 42 to 92 s each on one H100.", "HSE06 single point of the defect in the perfect supercell, with a search for lower electronic states, in our DFT code, 2 runs (577 atoms): 89 to 92 s each on one H100.", "HSE06 single point of the host alone in the perfect supercell, with a search for lower electronic states, in our DFT code (576 atoms): 79 s on one H200.", "dielectric-dependent r²SCAN hybrid single point of the defect in the perfect supercell, with a search for lower electronic states, in our DFT code (577 atoms): 123 s on one H100.", "dielectric-dependent r²SCAN hybrid single point of the host alone in the perfect supercell, with a search for lower electronic states, in our DFT code (576 atoms): 112 s on one H200."]}